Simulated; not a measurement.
{"series": "N on Si in Si₃Ge", "what_changes": "the dopant's concentration, and with it the shape of its ordered array", "about": "These values are gathered from the members' own records, and the series may have further members that aren't given here. A pair of members is compared in the methods that have both. The methods disagree on it if two put it in opposite orders, each by more than any stated margin, and it's otherwise too close to tell if one is within that margin. Signs are counted likewise. A percentage is null where the mean size is within the margin. Agreement between methods doesn't show that they're right.", "quantities": [{"quantity": "free electrons for each dopant, with holes negative", "methods_and_checks": ["Plane-wave PAW calculations in VASP 6.6.1 (our patched build) of ordered supercells with the undoped lattice, on r²SCAN's structures (with rVV10 in a layered host), with no spin–orbit coupling. Our own script unfolds their bands onto the host's."], "members": [{"member": "0.521% of the Si sites (1.9×10²⁰ cm⁻³)", "note": "It takes the site Si 1c, beside 4 Si. It lowers its site's symmetry to the point group m. In r²SCAN, TASK and LAK it has a moment. In TASK and LAK other states lie between the host's edges, so the cell's own gap is narrower.", "r²SCAN": 0.0, "TASK": 0.0, "LAK": 0.0}, {"member": "0.694% of the Si sites (2.5×10²⁰ cm⁻³)", "note": "It takes the site Si 1c, beside 4 Si. It lowers its site's symmetry to the point group m. In r²SCAN, TASK and LAK it has a moment. In TASK and LAK other states lie between the host's edges, so the cell's own gap is narrower.", "r²SCAN": 0.0, "TASK": 0.0, "LAK": 0.0}, {"member": "1.04% of the Si sites (3.8×10²⁰ cm⁻³)", "note": "It takes the site Si 1c, beside 4 Si. It lowers its site's symmetry to the point group m. Another site or form lies close, and the other methods might prefer it. In r²SCAN, TASK and LAK it has a moment. In r²SCAN, TASK and LAK other states lie between the host's edges, so the cell's own gap is narrower.", "r²SCAN": 0.0, "TASK": 0.0, "LAK": 0.0}, {"member": "2.08% of the Si sites (7.5×10²⁰ cm⁻³)", "note": "It takes the site Si 1c, beside 4 Si. It lowers its site's symmetry to the point group m. In HSE06, r²SCAN, TASK and LAK it has a moment. In HSE06, r²SCAN, TASK and LAK other states lie between the host's edges, so the cell's own gap is narrower.", "HSE06": 0.0, "r²SCAN": 0.0, "TASK": 0.0, "LAK": 0.0}, {"member": "4.17% of the Si sites (1.5×10²¹ cm⁻³)", "note": "It takes the site Si 1c, beside 4 Si. It lowers its site's symmetry to the point group m. Another site or form lies close, and the other methods might prefer it. In HSE06, r²SCAN, TASK and LAK it has a moment. In HSE06, r²SCAN, TASK and LAK other states lie between the host's edges, so the cell's own gap is narrower.", "HSE06": 0.0, "r²SCAN": 0.0, "TASK": 0.0, "LAK": 0.0}], "agreement": {"margin": 0.15, "all methods": {"on_each_member's_sign": {"agree": 0, "disagree": 0, "too_close_to_tell": 5}, "on_each_pair's_order": {"agree": 0, "disagree": 0, "too_close_to_tell": 10}}, "TASK against r²SCAN": {"on_each_member's_sign": {"agree": 0, "disagree": 0, "too_close_to_tell": 5}, "on_each_pair's_order": {"agree": 0, "disagree": 0, "too_close_to_tell": 10}, "mean_difference": 0.0, "mean_absolute_difference_as_percent_of_the_mean_size": null, "mean_absolute_difference_in_changes_between_members_as_percent_of_their_mean_size": null}, "LAK against r²SCAN": {"on_each_member's_sign": {"agree": 0, "disagree": 0, "too_close_to_tell": 5}, "on_each_pair's_order": {"agree": 0, "disagree": 0, "too_close_to_tell": 10}, "mean_difference": 0.0, "mean_absolute_difference_as_percent_of_the_mean_size": null, "mean_absolute_difference_in_changes_between_members_as_percent_of_their_mean_size": null}, "HSE06 against r²SCAN": {"on_each_member's_sign": {"agree": 0, "disagree": 0, "too_close_to_tell": 2}, "on_each_pair's_order": {"agree": 0, "disagree": 0, "too_close_to_tell": 1}, "mean_difference": 0.0, "mean_absolute_difference_as_percent_of_the_mean_size": null, "mean_absolute_difference_in_changes_between_members_as_percent_of_their_mean_size": null}}}, {"quantity": "the gap between the cell's own filled and empty bands, at the undoped lattice, in eV", "methods_and_checks": ["Plane-wave PAW calculations in VASP 6.6.1 (our patched build) of ordered supercells with the undoped lattice, on r²SCAN's structures (with rVV10 in a layered host), with no spin–orbit coupling. Our own script unfolds their bands onto the host's. It's over the k-points that were run, and counts the dopant's own bands. It's negative where they overlap, and isn't given where the carriers are clearly free or a band is partly filled."], "members": [{"member": "0.521% of the Si sites (1.9×10²⁰ cm⁻³)", "note": "It takes the site Si 1c, beside 4 Si. It lowers its site's symmetry to the point group m. In r²SCAN, TASK and LAK it has a moment. In TASK and LAK other states lie between the host's edges, so the cell's own gap is narrower.", "r²SCAN": 0.519, "TASK": 0.715, "LAK": 0.881}, {"member": "0.694% of the Si sites (2.5×10²⁰ cm⁻³)", "note": "It takes the site Si 1c, beside 4 Si. It lowers its site's symmetry to the point group m. In r²SCAN, TASK and LAK it has a moment. In TASK and LAK other states lie between the host's edges, so the cell's own gap is narrower.", "r²SCAN": 0.525, "TASK": 0.719, "LAK": 0.885}, {"member": "1.04% of the Si sites (3.8×10²⁰ cm⁻³)", "note": "It takes the site Si 1c, beside 4 Si. It lowers its site's symmetry to the point group m. Another site or form lies close, and the other methods might prefer it. In r²SCAN, TASK and LAK it has a moment. In r²SCAN, TASK and LAK other states lie between the host's edges, so the cell's own gap is narrower.", "r²SCAN": 0.382, "TASK": 0.659, "LAK": 0.702}, {"member": "2.08% of the Si sites (7.5×10²⁰ cm⁻³)", "note": "It takes the site Si 1c, beside 4 Si. It lowers its site's symmetry to the point group m. In HSE06, r²SCAN, TASK and LAK it has a moment. In HSE06, r²SCAN, TASK and LAK other states lie between the host's edges, so the cell's own gap is narrower.", "HSE06": 0.788, "r²SCAN": 0.461, "TASK": 0.641, "LAK": 0.809}, {"member": "4.17% of the Si sites (1.5×10²¹ cm⁻³)", "note": "It takes the site Si 1c, beside 4 Si. It lowers its site's symmetry to the point group m. Another site or form lies close, and the other methods might prefer it. In HSE06, r²SCAN, TASK and LAK it has a moment. In HSE06, r²SCAN, TASK and LAK other states lie between the host's edges, so the cell's own gap is narrower.", "HSE06": 0.624, "r²SCAN": 0.323, "TASK": 0.562, "LAK": 0.61}], "agreement": {"margin": 0.01, "all methods": {"on_each_member's_sign": {"agree": 5, "disagree": 0}, "on_each_pair's_order": {"agree": 8, "disagree": 1, "too_close_to_tell": 1}}, "TASK against r²SCAN": {"on_each_member's_sign": {"agree": 5, "disagree": 0}, "on_each_pair's_order": {"agree": 8, "disagree": 1, "too_close_to_tell": 1}, "mean_difference": 0.217, "mean_absolute_difference_as_percent_of_the_mean_size": 49.1, "mean_absolute_difference_in_changes_between_members_as_percent_of_their_mean_size": 44.2}, "LAK against r²SCAN": {"on_each_member's_sign": {"agree": 5, "disagree": 0}, "on_each_pair's_order": {"agree": 9, "disagree": 0, "too_close_to_tell": 1}, "mean_difference": 0.335, "mean_absolute_difference_as_percent_of_the_mean_size": 75.9, "mean_absolute_difference_in_changes_between_members_as_percent_of_their_mean_size": 35.1}, "HSE06 against r²SCAN": {"on_each_member's_sign": {"agree": 2, "disagree": 0}, "on_each_pair's_order": {"agree": 1, "disagree": 0}, "mean_difference": 0.314, "mean_absolute_difference_as_percent_of_the_mean_size": 80.1, "mean_absolute_difference_in_changes_between_members_as_percent_of_their_mean_size": 18.8}}}, {"quantity": "the change in the gap between the host's band edges, at the undoped lattice, in eV", "methods_and_checks": ["Plane-wave PAW calculations in VASP 6.6.1 (our patched build) of ordered supercells with the undoped lattice, on r²SCAN's structures (with rVV10 in a layered host), with no spin–orbit coupling. Our own script unfolds their bands onto the host's. None of these functionals has the carriers' dynamical screening, which narrows a real doped crystal's gap, and only the hybrid has part of their exchange. The gap's narrowing by carriers missed our check: for Si in β-Ga₂O₃ and Zn in GaAs, HSE06 gave only about 12% of that inferred from measurements, and the meta-GGAs about 5%. For 11 isovalent dopants in tetrahedral hosts and In₂O₃, HSE06's change of gap, with the lattice free, always had the measured sign, and a median error of 0.02 eV, or 18% (15 to 34% in the meta-GGAs). It missed our check on the differences between one host's dopants. The array's shape matters. For 147 dopants in two shapes of cell, scaled to one concentration, r²SCAN's change of gap differed by a median of 0.012 eV (28% of it), and for one in ten by over 0.04 eV, or more than its own size. The edges are the host's own, at Γ and at M, and each is the mean of any states that the dopant splits, at one k-point of the cell. Its own states, a split-off one or another valley may lie further into the gap."], "members": [{"member": "0.521% of the Si sites (1.9×10²⁰ cm⁻³)", "note": "It takes the site Si 1c, beside 4 Si. It lowers its site's symmetry to the point group m. In r²SCAN, TASK and LAK it has a moment. In TASK and LAK other states lie between the host's edges, so the cell's own gap is narrower.", "r²SCAN": 0.009, "TASK": 0.01, "LAK": 0.005}, {"member": "0.694% of the Si sites (2.5×10²⁰ cm⁻³)", "note": "It takes the site Si 1c, beside 4 Si. It lowers its site's symmetry to the point group m. In r²SCAN, TASK and LAK it has a moment. In TASK and LAK other states lie between the host's edges, so the cell's own gap is narrower.", "r²SCAN": 0.016, "TASK": 0.017, "LAK": 0.011}, {"member": "1.04% of the Si sites (3.8×10²⁰ cm⁻³)", "note": "It takes the site Si 1c, beside 4 Si. It lowers its site's symmetry to the point group m. Another site or form lies close, and the other methods might prefer it. In r²SCAN, TASK and LAK it has a moment. In r²SCAN, TASK and LAK other states lie between the host's edges, so the cell's own gap is narrower.", "r²SCAN": 0.02, "TASK": 0.022, "LAK": 0.012}, {"member": "2.08% of the Si sites (7.5×10²⁰ cm⁻³)", "note": "It takes the site Si 1c, beside 4 Si. It lowers its site's symmetry to the point group m. In HSE06, r²SCAN, TASK and LAK it has a moment. In HSE06, r²SCAN, TASK and LAK other states lie between the host's edges, so the cell's own gap is narrower.", "HSE06": 0.058, "r²SCAN": 0.067, "TASK": 0.071, "LAK": 0.051}, {"member": "4.17% of the Si sites (1.5×10²¹ cm⁻³)", "note": "It takes the site Si 1c, beside 4 Si. It lowers its site's symmetry to the point group m. Another site or form lies close, and the other methods might prefer it. In HSE06, r²SCAN, TASK and LAK it has a moment. In HSE06, r²SCAN, TASK and LAK other states lie between the host's edges, so the cell's own gap is narrower.", "HSE06": 0.073, "r²SCAN": 0.094, "TASK": 0.101, "LAK": 0.061}], "agreement": {"margin": 0.01, "all methods": {"on_each_member's_sign": {"agree": 4, "disagree": 0, "too_close_to_tell": 1}, "on_each_pair's_order": {"agree": 6, "disagree": 0, "too_close_to_tell": 4}}, "TASK against r²SCAN": {"on_each_member's_sign": {"agree": 4, "disagree": 0, "too_close_to_tell": 1}, "on_each_pair's_order": {"agree": 8, "disagree": 0, "too_close_to_tell": 2}, "mean_difference": 0.003, "mean_absolute_difference_as_percent_of_the_mean_size": 7.3, "mean_absolute_difference_in_changes_between_members_as_percent_of_their_mean_size": 6.8}, "LAK against r²SCAN": {"on_each_member's_sign": {"agree": 4, "disagree": 0, "too_close_to_tell": 1}, "on_each_pair's_order": {"agree": 6, "disagree": 0, "too_close_to_tell": 4}, "mean_difference": -0.0132, "mean_absolute_difference_as_percent_of_the_mean_size": 32.0, "mean_absolute_difference_in_changes_between_members_as_percent_of_their_mean_size": 31.2}, "HSE06 against r²SCAN": {"on_each_member's_sign": {"agree": 2, "disagree": 0}, "on_each_pair's_order": {"agree": 1, "disagree": 0}, "mean_difference": -0.015, "mean_absolute_difference_as_percent_of_the_mean_size": 18.6, "mean_absolute_difference_in_changes_between_members_as_percent_of_their_mean_size": 44.4}}}, {"quantity": "the change in the gap once the lattice is free, in eV", "methods_and_checks": ["Plane-wave PAW calculations in VASP 6.6.1 (our patched build) of ordered supercells with the undoped lattice, on r²SCAN's structures (with rVV10 in a layered host), with no spin–orbit coupling. Our own script unfolds their bands onto the host's. None of these functionals has the carriers' dynamical screening, which narrows a real doped crystal's gap, and only the hybrid has part of their exchange. The gap's narrowing by carriers missed our check: for Si in β-Ga₂O₃ and Zn in GaAs, HSE06 gave only about 12% of that inferred from measurements, and the meta-GGAs about 5%. For 11 isovalent dopants in tetrahedral hosts and In₂O₃, HSE06's change of gap, with the lattice free, always had the measured sign, and a median error of 0.02 eV, or 18% (15 to 34% in the meta-GGAs). It missed our check on the differences between one host's dopants. The array's shape matters. For 147 dopants in two shapes of cell, scaled to one concentration, r²SCAN's change of gap differed by a median of 0.012 eV (28% of it), and for one in ten by over 0.04 eV, or more than its own size. The edges are the host's own, at Γ and at M, and each is the mean of any states that the dopant splits, at one k-point of the cell. Its own states, a split-off one or another valley may lie further into the gap. To that is added the undoped host's change of gap, in r²SCAN, under the strain that would free the doped cell."], "members": [{"member": "0.521% of the Si sites (1.9×10²⁰ cm⁻³)", "note": "It takes the site Si 1c, beside 4 Si. It lowers its site's symmetry to the point group m. In r²SCAN, TASK and LAK it has a moment. In TASK and LAK other states lie between the host's edges, so the cell's own gap is narrower.", "r²SCAN": 0.003, "TASK": 0.004, "LAK": -0.001}, {"member": "0.694% of the Si sites (2.5×10²⁰ cm⁻³)", "note": "It takes the site Si 1c, beside 4 Si. It lowers its site's symmetry to the point group m. In r²SCAN, TASK and LAK it has a moment. In TASK and LAK other states lie between the host's edges, so the cell's own gap is narrower.", "r²SCAN": 0.008, "TASK": 0.009, "LAK": 0.003}, {"member": "1.04% of the Si sites (3.8×10²⁰ cm⁻³)", "note": "It takes the site Si 1c, beside 4 Si. It lowers its site's symmetry to the point group m. Another site or form lies close, and the other methods might prefer it. In r²SCAN, TASK and LAK it has a moment. In r²SCAN, TASK and LAK other states lie between the host's edges, so the cell's own gap is narrower.", "r²SCAN": 0.009, "TASK": 0.011, "LAK": 0.0}, {"member": "2.08% of the Si sites (7.5×10²⁰ cm⁻³)", "note": "It takes the site Si 1c, beside 4 Si. It lowers its site's symmetry to the point group m. In HSE06, r²SCAN, TASK and LAK it has a moment. In HSE06, r²SCAN, TASK and LAK other states lie between the host's edges, so the cell's own gap is narrower.", "HSE06": 0.036, "r²SCAN": 0.046, "TASK": 0.05, "LAK": 0.029}, {"member": "4.17% of the Si sites (1.5×10²¹ cm⁻³)", "note": "It takes the site Si 1c, beside 4 Si. It lowers its site's symmetry to the point group m. Another site or form lies close, and the other methods might prefer it. In HSE06, r²SCAN, TASK and LAK it has a moment. In HSE06, r²SCAN, TASK and LAK other states lie between the host's edges, so the cell's own gap is narrower.", "HSE06": 0.026, "r²SCAN": 0.047, "TASK": 0.054, "LAK": 0.014}], "agreement": {"margin": 0.01, "all methods": {"on_each_member's_sign": {"agree": 2, "disagree": 0, "too_close_to_tell": 3}, "on_each_pair's_order": {"agree": 6, "disagree": 0, "too_close_to_tell": 4}}, "TASK against r²SCAN": {"on_each_member's_sign": {"agree": 2, "disagree": 0, "too_close_to_tell": 3}, "on_each_pair's_order": {"agree": 6, "disagree": 0, "too_close_to_tell": 4}, "mean_difference": 0.003, "mean_absolute_difference_as_percent_of_the_mean_size": 13.3, "mean_absolute_difference_in_changes_between_members_as_percent_of_their_mean_size": 11.9}, "LAK against r²SCAN": {"on_each_member's_sign": {"agree": 2, "disagree": 0, "too_close_to_tell": 3}, "on_each_pair's_order": {"agree": 6, "disagree": 0, "too_close_to_tell": 4}, "mean_difference": -0.0136, "mean_absolute_difference_as_percent_of_the_mean_size": 60.2, "mean_absolute_difference_in_changes_between_members_as_percent_of_their_mean_size": 55.6}, "HSE06 against r²SCAN": {"on_each_member's_sign": {"agree": 2, "disagree": 0}, "on_each_pair's_order": {"agree": 0, "disagree": 0, "too_close_to_tell": 1}, "mean_difference": -0.0155, "mean_absolute_difference_as_percent_of_the_mean_size": 33.3, "mean_absolute_difference_in_changes_between_members_as_percent_of_their_mean_size": null}}}, {"quantity": "the lattice's mean linear strain over the dopants' density, in Å³", "methods_and_checks": ["r²SCAN in VASP 6.6.1 (our patched build): the stress of an ordered supercell, relaxed at the undoped lattice, over the host's stiffness. Against measured lattices, for 17 dopants in Si, Ge, diamond, GaAs, GaSb and two oxides, the median error in the strain over the dopants' density was 0.25 Å³, or 9%, with every sign right, which passed our check. In those oxides, Nb's in SrTiO₃ was 1% too large, and Sn's in In₂O₃ 37% too small. It has no layered host."], "members": [{"member": "0.521% of the Si sites (1.9×10²⁰ cm⁻³)", "note": "It takes the site Si 1c, beside 4 Si. It lowers its site's symmetry to the point group m. In r²SCAN, TASK and LAK it has a moment. In TASK and LAK other states lie between the host's edges, so the cell's own gap is narrower.", "r²SCAN": -6.04}, {"member": "0.694% of the Si sites (2.5×10²⁰ cm⁻³)", "note": "It takes the site Si 1c, beside 4 Si. It lowers its site's symmetry to the point group m. In r²SCAN, TASK and LAK it has a moment. In TASK and LAK other states lie between the host's edges, so the cell's own gap is narrower.", "r²SCAN": -5.98}, {"member": "1.04% of the Si sites (3.8×10²⁰ cm⁻³)", "note": "It takes the site Si 1c, beside 4 Si. It lowers its site's symmetry to the point group m. Another site or form lies close, and the other methods might prefer it. In r²SCAN, TASK and LAK it has a moment. In r²SCAN, TASK and LAK other states lie between the host's edges, so the cell's own gap is narrower.", "r²SCAN": -5.72}, {"member": "2.08% of the Si sites (7.5×10²⁰ cm⁻³)", "note": "It takes the site Si 1c, beside 4 Si. It lowers its site's symmetry to the point group m. In HSE06, r²SCAN, TASK and LAK it has a moment. In HSE06, r²SCAN, TASK and LAK other states lie between the host's edges, so the cell's own gap is narrower.", "r²SCAN": -5.95}, {"member": "4.17% of the Si sites (1.5×10²¹ cm⁻³)", "note": "It takes the site Si 1c, beside 4 Si. It lowers its site's symmetry to the point group m. Another site or form lies close, and the other methods might prefer it. In HSE06, r²SCAN, TASK and LAK it has a moment. In HSE06, r²SCAN, TASK and LAK other states lie between the host's edges, so the cell's own gap is narrower.", "r²SCAN": -5.84}]}]}